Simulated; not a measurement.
{"formula": "Zn3V2O8", "space_group": "Cmce", "property": "band gap", "method": {"name": "HSE06, without phonons or spin–orbit coupling, but for the values that name the coupling", "program": "dft", "known_error": "In our tests on 35 oxides of early transition metals to which it gave over 4 eV, HSE06's gap was always wider than the measured one, mostly an edge of absorption, by 1.0 eV on average."}, "notes": ["HSE06's band edges were sought on its k-mesh, at points where the ground state's bands lie at or near their edges, and where its own levels pointed to a narrower gap. So a place that symmetry doesn't fix is usually taken from those bands, and is only rough.", "Coordinates of k are in the reciprocal axes of the conventional cell."], "structure": {"cell": {"a": 6.052, "b": 11.54, "c": 8.243}, "sites": [["Zn", "4a", 0, 0, 0], ["Zn", "8e", 0.25, 0.1361, 0.25], ["V", "8f", 0, 0.1223, 0.6202], ["O", "8f", 0, 0.0005, 0.7547], ["O", "8f", 0, 0.2501, 0.2277], ["O", "16g", 0.2284, 0.1183, 0.5011]], "relaxed_in": "r²SCAN", "starting_structure": "a calculated one from the Materials Project"}, "values": {"band_gap_eV": 4.33, "gap_type": "indirect", "valence_top_at": "zone-boundary point k = (0, 1, 0)", "conduction_bottom_at": "near k = (0.25, 0.47, 0)", "least_direct_gap_eV": 4.4, "least_direct_gap_at": "near k = (0.06, 1, 0)", "band_gap_with_spin_orbit_eV": 4.33}, "measured": ["Measured: band gap 2.96 eV (powder, UV-vis absorption edge with integrating sphere)."], "ground_state": {"method": "r²SCAN", "program": "dft", "energy_above_hull_meV_per_atom": 0, "band_gap_eV": 3.06, "magnetic_order": "none"}, "notes_on_the_results": {"notes": ["Spin–orbit coupling doesn't change the gap in r²SCAN on this structure, and so is taken not to change HSE06's."]}, "run_times": {"this_property": ["HSE06 single point with band energies (26 atoms, 3×3×3 k-mesh, bands at 5 k-points): 66 s on 16 vCPUs (AMD EPYC).", "r²SCAN+SOC single point with band energies (26 atoms, 45 k-points, with a search for the band edges): 5.8 min on 16 vCPUs (AMD EPYC).", "Together these used 1.8 vCPU-hours.", "Of these, the runs added for a study of the band edges with spin–orbit coupling used 93 vCPU-minutes."]}}